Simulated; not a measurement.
{"formula": "AgBSe2", "space_group": "P-1", "property": "phonon spectrum", "method": {"name": "harmonic phonons by finite displacements in r²SCAN+rVV10", "program": "The DFT code for the forces and phonopy 4.13 for the interpolation, with our own scripts for the force constants and sums", "known_error": "In our tests of r²SCAN on insulators without moments, the highest optical frequency at Γ, without any longitudinal shift, was typically 1.3% from the measured one (91 crystals) and the entropy at 298 K 1.2% (62), with nine in ten within about 6 and 4%, but one soft polar mode was 30% too low."}, "notes": ["The force constants are from frozen waves at 8 distinct wavevectors, on a superlattice that is at least 8 Å across.", "The LO–TO splitting is from Born charges and ε∞ found by perturbation theory with r²SCAN.", "The sums over the modes are given whether or not the crystal survives to each temperature, and leave out anharmonicity and thermal expansion.", "An instability between the calculated wavevectors could be missed, as could a weak one to a uniform strain.", "The Debye temperature is that of a Debye spectrum with the same mean frequency, and can lie far from the usual one, which rests on the sound waves.", "The dispersion's lines are in the reciprocal axes of the conventional cell, and run from Γ up to the wave that doubles the primitive cell. A point with * is interpolated, which is least sure for the lowest branches, and can make a real mode imaginary. At ζ = 0 the longitudinal modes have their shift for that direction. On a superlattice under 10 Å across, a low mode with * can be off by half or more, as one was in our test of HfVGe. Here the interpolation may well make the lowest modes too soft.", "Wavevectors q are in the reciprocal axes of the conventional cell.", "The remaining notes are on the crystal's structure and ground state.", "r²SCAN+rVV10 puts Cu's and Ag's filled d levels too high, so such a compound's gap is typically 0.6 to 1.1 eV too narrow, and can close."], "caution": "Some of these results are doubtful; see the notes after them.", "values": {"has_imaginary_modes": false, "highest_frequency_cm-1": 855, "optical_frequencies_at_gamma_cm-1": [46, 48, 70, 80, 81, 91, 98, 117, 122, 145, 163, 172, 184, 235, 271, 335, 336, 573, 692, 761, 849], "frequencies_at_zone_boundary_cm-1": {"q = (0, 0, 1/2)": [19, 23, 34, 45, 58, 70, 78, 88, 92, 95, 119, 120, 149, 170, 170, 178, 232, 271, 333, 340, 573, 690, 766, 843], "q = (0, 1/2, 1/2)": [22, 37, 41, 44, 50, 71, 74, 82, 85, 109, 119, 130, 135, 166, 178, 178, 233, 271, 334, 345, 572, 689, 791, 854], "q = (1/2, 0, 1/2)": [22, 31, 45, 53, 68, 68, 82, 83, 108, 109, 116, 130, 133, 171, 183, 184, 232, 271, 331, 353, 574, 679, 763, 841], "q = (0, 1/2, 0)": [28, 32, 38, 40, 54, 66, 73, 79, 86, 113, 117, 129, 133, 166, 173, 182, 235, 270, 333, 343, 573, 698, 778, 843], "q = (1/2, 0, 0)": [30, 33, 38, 52, 64, 69, 80, 82, 104, 110, 119, 127, 130, 170, 181, 187, 235, 272, 330, 350, 575, 685, 761, 844], "q = (1/2, 1/2, 0)": [32, 33, 35, 46, 56, 64, 73, 106, 112, 114, 117, 120, 134, 170, 170, 192, 235, 272, 337, 350, 575, 689, 757, 848], "q = (1/2, 1/2, 1/2)": [34, 35, 42, 48, 66, 67, 72, 104, 110, 113, 121, 121, 135, 171, 175, 188, 232, 272, 337, 350, 575, 679, 757, 854]}, "dispersion_cm-1": {"(ζ, 0, 0)": {"ζ = 0": [0, 0, 0, 46, 49, 71, 81, 86, 96, 98, 120, 122, 145, 165, 172, 184, 235, 271, 335, 339, 573, 693, 771, 849], "ζ = 1/8*": [9, 16, 23, 46, 49, 71, 78, 88, 96, 100, 115, 127, 142, 166, 174, 184, 235, 271, 334, 342, 573, 692, 769, 849], "ζ = 1/4*": [18, 30, 36, 44, 55, 73, 74, 90, 97, 104, 115, 131, 135, 167, 177, 185, 235, 271, 332, 346, 574, 689, 766, 847], "ζ = 3/8*": [25, 35, 39, 47, 62, 71, 78, 85, 102, 106, 120, 127, 132, 169, 180, 186, 235, 272, 331, 349, 574, 687, 763, 844], "ζ = 1/2": [30, 33, 38, 52, 64, 69, 80, 82, 104, 110, 119, 127, 130, 170, 181, 187, 235, 272, 330, 350, 575, 685, 761, 844]}, "(0, ζ, 0)": {"ζ = 0": [0, 0, 0, 46, 49, 71, 81, 81, 93, 98, 119, 122, 145, 166, 172, 184, 235, 271, 335, 337, 573, 700, 778, 849], "ζ = 1/8*": [7, 11, 20, 44, 50, 70, 79, 81, 91, 102, 118, 122, 144, 165, 173, 183, 235, 271, 335, 338, 573, 700, 778, 849], "ζ = 1/4*": [15, 22, 36, 42, 49, 70, 75, 80, 89, 107, 118, 123, 141, 165, 174, 183, 235, 271, 334, 341, 573, 699, 778, 846], "ζ = 3/8*": [23, 31, 35, 44, 50, 68, 73, 79, 88, 111, 118, 126, 137, 166, 174, 182, 235, 270, 333, 343, 573, 698, 778, 844], "ζ = 1/2": [28, 32, 38, 40, 54, 66, 73, 79, 86, 113, 117, 129, 133, 166, 173, 182, 235, 270, 333, 343, 573, 698, 778, 843]}, "(0, 0, ζ)": {"ζ = 0": [0, 0, 0, 46, 48, 71, 80, 81, 92, 98, 117, 122, 145, 163, 172, 184, 235, 271, 335, 336, 573, 692, 767, 849], "ζ = 1/8*": [8, 8, 14, 46, 49, 70, 79, 82, 92, 98, 118, 122, 146, 164, 172, 183, 234, 271, 335, 337, 573, 692, 767, 848], "ζ = 1/4*": [14, 16, 26, 46, 52, 70, 79, 84, 92, 96, 118, 121, 147, 166, 171, 181, 234, 271, 334, 338, 573, 691, 767, 846], "ζ = 3/8*": [18, 21, 32, 45, 56, 70, 78, 87, 92, 95, 119, 120, 149, 169, 170, 179, 233, 271, 334, 339, 573, 690, 766, 844], "ζ = 1/2": [19, 23, 34, 45, 58, 70, 78, 88, 92, 95, 119, 120, 149, 170, 170, 178, 232, 271, 333, 340, 573, 690, 766, 843]}}, "density_of_states": {"bin_width_cm-1": 50, "percent_of_modes": [17, 19, 18, 12, 4, 4, 7, 1, 0, 0, 0, 4, 0, 4, 0, 4, 3, 1]}, "mean_frequency_cm-1": 234, "mean_frequency_by_element_cm-1": {"Ag": 84, "B": 561, "Se": 145}, "debye_temperature_of_the_mean_frequency_K": 448, "widest_gap_cm-1": 219, "branch_groups": [{"branches": 13, "range_cm-1": [0, 149], "kinetic_energy_percent": {"Se": 56, "Ag": 42}}, {"branches": 3, "range_cm-1": [163, 192], "kinetic_energy_percent": {"Se": 82, "Ag": 16}}, {"branches": 1, "range_cm-1": [232, 236], "kinetic_energy_percent": {"Se": 98}}, {"branches": 1, "range_cm-1": [270, 272], "kinetic_energy_percent": {"Se": 97}}, {"branches": 2, "range_cm-1": [330, 353], "kinetic_energy_percent": {"B": 95}}, {"branches": 1, "range_cm-1": [572, 575], "kinetic_energy_percent": {"B": 95}}, {"branches": 1, "range_cm-1": [679, 700], "kinetic_energy_percent": {"B": 91}}, {"branches": 1, "range_cm-1": [756, 806], "kinetic_energy_percent": {"B": 93}}, {"branches": 1, "range_cm-1": [841, 855], "kinetic_energy_percent": {"B": 95}}], "zero_point_energy_meV_per_atom": 43.5, "vibrational_free_energy_meV_per_atom": {"50 K": 42, "100 K": 36, "200 K": 13, "298 K": -20, "600 K": -160, "1000 K": -403}, "vibrational_entropy_J_per_K_mol_atoms": {"50 K": 7.3, "100 K": 15.9, "200 K": 27.9, "298 K": 36.1, "600 K": 52.0, "1000 K": 64.3}, "isochoric_heat_capacity_J_per_K_mol_atoms": {"50 K": 9.5, "100 K": 15.0, "200 K": 19.4, "298 K": 21.4, "600 K": 23.8, "1000 K": 24.5}, "isochoric_specific_heat_at_298_K_J_per_g_K": 0.31, "mean_on_site_force_constant_N_per_m": {"Ag": 60, "B": 233, "Se": 160}, "rms_displacement_along_one_axis_at_298_K_Å": null, "rms_displacement_along_one_axis_at_0_K_Å": null, "rms_displacement_by_axis_at_298_K_Å": null}, "structure": {"cell": {"a": 4.411, "b": 7.189, "c": 7.056, "alpha": 59.59, "beta": 85.59, "gamma": 88.16}, "sites": [["Ag", "2i", 0.245, 0.1204, 0.5056], ["B", "2i", 0.1033, 0.5802, 0.6024], ["Se", "2i", 0.1013, 0.7085, 0.2771], ["Se", "2i", 0.2682, 0.6894, 0.7714]], "relaxed_in": "r²SCAN+rVV10", "starting_structure": "a calculated one from the Alexandria database"}, "ground_state": {"method": "r²SCAN+rVV10", "program": "dft", "energy_above_hull_meV_per_atom": 117, "magnetic_order": "none"}, "notes_on_the_results": {"notes": ["No mode is imaginary at the wavevectors that were calculated. Between them the interpolation dips to 6i cm⁻¹ in a few modes, which is probably its own error. Calculated directly at q = (1/8, 1/8, 0), where it gave 4i, the lowest mode is 12 cm⁻¹.", "The optical frequencies at Γ are without the shift of the longitudinal modes, which takes none above the highest.", "The zone's boundary is listed only where a wave doubles the cell. The softest mode there has 49% of its kinetic energy on Ag and 47% on Se, and moves the atoms mostly along a. Ag moves furthest.", "The displacements are unsettled and may be far off, and the sums at 50 to 200 K are less sure than the rest, since they rest on the longest waves, which the interpolation makes too soft.", "The remaining notes are on the crystal's structure and ground state.", "Another structure of this formula, one built by analogy with a form of CuBSe₂, in space group I-42d, lies 71 meV per atom below the crystal."]}, "run_times": {"this_property": ["r²SCAN+rVV10 single point, 122 runs: from 9 s (8 atoms, 192 k-points) to 85 s (64 atoms, 20 k-points) on 16 vCPUs, summing to 49 min.", "r²SCAN DFPT permittivity and Born charges with their ground state (8 atoms, 140 k-points, further k-points of its own for the field's response): 93 s on 16 vCPUs (AMD EPYC).", "phonopy, phonon spectrum and thermal properties from given force constants (8 atoms): 3 s on 4 vCPUs (AMD EPYC).", "phonopy, phonon density of states from given force constants (8 atoms): 2 s on 4 vCPUs (AMD EPYC).", "phonopy, phonon dispersion from given force constants (8 atoms): 2 s on 4 vCPUs (AMD EPYC).", "Together these used 13 vCPU-hours."]}}